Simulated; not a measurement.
{"step": "CH3C* → CH2C* + H*", "face": "Cu(111)", "about": "Part of a network of reactions for the thermal atomic layer deposition of Cu on itself. The slab was cut from the crystal at rev-vdW-DF2's lattice (a = 3.608 Å), and is 6.2 Å thick, with its lowest 50% of atoms held. In rev-vdW-DF2's tests of this slab with Cl, CO and an adatom, a finer k-mesh than the energies' moved an energy of adsorption by up to 0.02 eV (1.4%), a wider cell (where the site was the same) by 0.03 eV (2.2%), and more held layers by 0.04 eV (3.0%), where the percentages are of those energies' mean size.", "method": "Plane-wave PAW DFT in our DFT code. rev-vdW-DF2 made the structures and vibrations, from starts that learned potentials proposed, and r²SCAN+rVV10, optB88-vdW and RPBE are single points on those structures. optB88-vdW is close kin to rev-vdW-DF2, so their agreement shows little, and RPBE has no dispersion, so it binds large fragments too weakly. A star marks what is adsorbed. Each fragment is alone in its cell on a clean face, where a film that grows is crowded and rough. Energies are electronic, with no zero-point energy unless they say so. The slab is Cu64, with its lowest 32 atoms held, in a cell of 0.90 nm² by 22.5 Å, with a dipole correction. Its k-mesh is 2×2 shifted for structures and 4×4 shifted for energies, which are extrapolated from a Gaussian smearing of 0.2 eV. Each energy had a search for lower electronic states. rev-vdW-DF2's also tested for a magnet, and the other methods have spin only where it found one. Wavenumbers are with the slab held still, so by the reduced mass the stretch of a bond to one of its atoms is too low, by up to about half where that atom is much the lighter. Reactants and products are each at their lowest found, and apart, from runs that aren't among those timed here. Atoms count as bonded within 1.22 times the sum of their covalent radii plus 0.1 Å, and hollows of different stacking aren't told apart.", "search": "The learned potential PET-MAD began 18 scans and 40 guesses with the bonds half made, and refined the lowest, which it also tried at 24 other places. Another learned potential climbed from 32 copies of the lowest tops. DFT tried 2 of the lowest paths, and a lower one may exist. Moves between sites and conformers are taken to be faster than the step. One calculator jumped between all these structures, which is the likely cause of any warning on its trajectory's energy.", "known_errors": ["Against 15 barriers of small molecules on Ru, Rh, Ir and NiAl, derived from measurements (three are those of functionals that match molecular beams, one of them RPBE), the mean absolute error was 0.41 eV (46% of the mean size) in rev-vdW-DF2, 0.50 (55%) in r²SCAN+rVV10, 0.35 (39%) in optB88-vdW and 0.16 (18%) in RPBE. On average rev-vdW-DF2 put the 7 from the gas 0.56 eV (77%) too low, the 5 splittings on the surface 0.29 eV (31%) too low and the 3 recombinations 0.28 eV (22%) too high. In rev-vdW-DF2, 29 differences between them of over 0.2 eV (0.87 on average) were 58% off, and 86% had the right sign. So rev-vdW-DF2 missed our pass mark (0.2 eV and 25%, with differences under 50% off and 85% right in sign). RPBE met it. Trends between faces are barely tested. No measured case had a halogen, a precursor or a large ligand, or was on Mo or a silicide.", "A random 162 steps were searched again on PET-MAD alone, about three times as hard and from another seed. In rev-vdW-DF2 its top was over 0.1 eV lower (about 14% of a typical barrier) in 24, and that much higher in 11. Only 10 of the lower ones were converged saddles that lead to the products, and those were at most 0.5 eV lower.", "As a test of the program alone, VASP made r²SCAN+rVV10 single points on the same structures for 1099 steps of smaller fragments without spin. Its barriers differed from our DFT code's by a mean 0.004 eV (0.6% of their mean size), and by at most 0.03."], "outcome": "The top is a saddle that was converged on DFT's forces, with a negative curvature along its mode. DFT relaxations from its two sides gave the structures before and after it. Those could stop at 0.05 eV/Å, so either may be a shelf and no true minimum.", "top_above_the_reactants_eV": {"rev-vdW-DF2": 1.15, "r²SCAN+rVV10": 1.06, "optB88-vdW": 1.23, "RPBE": 1.36, "range": "0.30 eV, 25% of their mean size (0.17 eV without RPBE)"}, "reaction_energy_eV": {"rev-vdW-DF2": 0.29, "r²SCAN+rVV10": 0.15, "optB88-vdW": 0.31, "RPBE": 0.43, "range": "0.28 eV, 95% of their mean size (0.16 eV without RPBE)", "signs": "agree"}, "rates": {"about": "By transition-state theory, at kT/h over the highest in free energy of the top and the two sides, with no tunnelling, diffusion or count of equivalent paths. Where two fragments meet, a constant is per site, and is to be multiplied by both coverages. The adsorbate's atoms vibrate harmonically on a rigid slab, with imaginary modes and those under 50 cm⁻¹ raised to that, which understates the entropy of what is loosely bound.", "°C": [200, 300, 400], "forward": {"rev-vdW-DF2_zero_point_change_to_the_top_eV": -0.16, "rev-vdW-DF2_prefactor_over_the_top_at_300_°C_per_s": "1.5e+12", "log10_rate_constant_per_s": {"rev-vdW-DF2": [1.5, 3.4, 4.7], "r²SCAN+rVV10": [2.6, 4.3, 5.5], "optB88-vdW": [0.7, 2.8, 4.2], "RPBE": [-0.7, 1.6, 3.2], "range": [3.3, 2.7, 2.3], "range_without_RPBE": [1.9, 1.5, 1.3]}}, "backward": {"rev-vdW-DF2_zero_point_change_to_the_top_eV": -0.01, "rev-vdW-DF2_prefactor_over_the_top_at_300_°C_per_s": "2.9e+12", "log10_rate_constant_per_s": {"rev-vdW-DF2": [3.4, 5.0, 6.1], "r²SCAN+rVV10": [2.9, 4.6, 5.8], "optB88-vdW": [2.9, 4.6, 5.7], "RPBE": [2.7, 4.4, 5.6], "range": [0.7, 0.6, 0.5], "range_without_RPBE": [0.5, 0.4, 0.4]}}}, "in_rev-vdW-DF2": {"apart": {"CH3C*": "C to 3 Cu", "CH2C*": "C to 3 Cu", "H*": "H to 3 Cu"}, "along_the_path": {"before": {"eV_against_the_top_on_the_structures_mesh": -1.11, "parting_C2–H4_Å": 1.1, "bonded": "C to 3 Cu"}, "top": {"eV_against_the_top_on_the_structures_mesh": 0.0, "parting_C2–H4_Å": 1.59, "bonded": "C to 3 Cu; C to 1 Cu; H to 1 Cu"}, "after": {"eV_against_the_top_on_the_structures_mesh": -0.82, "parting_C2–H4_Å": 3.7, "bonded": "C to 3 Cu; H to 3 Cu"}}, "at_the_top": {"bonds_to_the_slab_Å": {"C1–Cu(s)": [1.91, 1.91, 2.02], "C2–Cu(s)": [2.24], "H4–Cu(s)": [1.66]}, "own_bonds_Å": {"C1–C2": 1.42, "C2–H3": 1.1, "C2–H5": 1.1}, "bader_charge_e": -0.56, "bader_charges_e": {"C1": -0.51, "C2": -0.08, "H3": 0.06, "H4": -0.08, "H5": 0.06}, "work_function_eV": {"clean": 5.02, "with_it": 4.61}, "d_band_centre_of_the_bonded_atoms_when_clean_eV": -2.44, "largest_move_of_a_slab_atom_Å": 0.13, "wavenumbers_cm-1": "1125i 136 222 332 379 413 445 842 980 1008 1210 1392 1407 2967 3039", "structure_Å": "C1 0.00 0.00 1.27; C2 -0.09 -1.08 2.19; H3 0.80 -1.36 2.76; H4 -0.26 -2.44 1.40; H5 -1.03 -1.23 2.73; Cu(s) 0.01 -1.58 0.01; Cu(s) -1.30 0.77 0.09; Cu(s) 1.32 0.76 0.12"}}, "run_times": ["a search for a fragment's poses with the learned potential PET-MAD (69 atoms): 148 s on 16 vCPUs (AMD EPYC).", "a search for a step's saddles with the learned potential PET-MAD (69 atoms): 356 s on 16 vCPUs (Intel Xeon).", "rev-vdW-DF2 search for a saddle and its ends in our DFT code, with the learned potential PET-MAD choosing the steps (69 atoms): 480 s on 16 vCPUs (AMD EPYC).", "rev-vdW-DF2 relaxation of a slab in our DFT code (64 atoms): 33 s on 16 vCPUs (AMD EPYC).", "rev-vdW-DF2 single point on a slab in our DFT code, with a search for lower electronic states, 3 runs (64 to 69 atoms): 61 to 651 s each on 16 vCPUs (AMD EPYC, Intel Xeon).", "r²SCAN+rVV10 single point on a slab in our DFT code, with a search for lower electronic states, 2 runs (64 to 69 atoms): 156 to 181 s each on 16 vCPUs (AMD EPYC).", "optB88-vdW single point on a slab in our DFT code, with a search for lower electronic states, 2 runs (64 to 69 atoms): 51 to 62 s each on 16 vCPUs (AMD EPYC).", "RPBE single point on a slab in our DFT code, with a search for lower electronic states, 2 runs (64 to 69 atoms): 42 to 58 s each on 16 vCPUs (AMD EPYC).", "searches for saddles and their ends with a learned potential, and not DFT (69 atoms): 15 s on one shared H100.", "rev-vdW-DF2 force constants of an adsorbate by finite differences in our DFT code (69 atoms): 376 s on 16 vCPUs (AMD EPYC)."]}